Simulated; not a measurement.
{"formula": "BaY2O4", "space_group": "Cmcm", "property": "Bader charges", "method": {"name": "r²SCAN, with Bader's analysis of the density", "program": "our DFT code", "known_error": "In our tests on over 100 crystals, our DFT code's and VASP's mean charges of an element differed by 0.01 e in the median, and by about 0.3 e at most, in perchlorates, where our DFT code's match a calculation with all the electrons."}, "notes": ["A Bader charge is not an oxidation state: in a salt it's usually smaller, and in an alloy it also counts how the atoms share the space.", "Our own script averages the atoms' charges, and gives any maximum of the density on a bond between two like atoms of a non-metal or metalloid to those atoms.", "The remaining notes are on the crystal's structure and ground state.", "The gap in r²SCAN is typically 20 to 30% too narrow, by our tests."], "caution": "The crystal's structure or ground state is in some doubt; see the notes after the results.", "values": {"mean_charges_e": {"Ba": 1.52, "Y": 2.18, "O": -1.47}, "mean_basin_volumes_Å3": {"Ba": 22.4, "Y": 12.8, "O": 15.7}}, "structure": {"cell": {"a": 3.429, "b": 11.31, "c": 11.411}, "sites": [["Ba", "4c", 0, 0.1124, 0.25], ["Y", "8f", 0, 0.3656, 0.0708], ["O", "4a", 0, 0, 0], ["O", "4c", 0, 0.44, 0.25], ["O", "8f", 0, 0.261, 0.6022]], "relaxed_in": "r²SCAN", "starting_structure": "a calculated one from the Alexandria database"}, "ground_state": {"method": "r²SCAN", "program": "our DFT code", "energy_above_hull_meV_per_atom": 44, "magnetic_order": "none"}, "notes_on_the_results": {"notes": ["The remaining notes are on the crystal's structure and ground state.", "The crystal lies 44 meV per atom above another structure of this formula, one from the Materials Project in space group Pnma."]}, "run_times": {"this_property": ["Our DFT code, r²SCAN single point with Bader charges (14 atoms, 192 k-points): 23 s on 4 vCPUs (AMD EPYC)."]}}